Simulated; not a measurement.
{"formula": "Sr2LaGaSe5", "space_group": "Cmc2_1", "property": "electric field gradients and quadrupole couplings", "method": {"name": "r²SCAN+rVV10", "program": "dft", "known_error": "In our tests on 74 crystals, 83 quadrupole couplings of various elements lay typically 10% from the measured ones, and within 25% four times in five, though small ones can be far off."}, "notes": ["The gradients are for atoms at rest. Vzz is the tensor's principal value of largest size. A coupling is the size of eQVzz/h, for the isotope's tabulated quadrupole moment Q (Stone, IAEA, INDC(NDS)-0833, 2021). A site's number counts its element's sites in the structure's order.", "The remaining notes are on the crystal's structure and ground state.", "The gap in r²SCAN+rVV10 is typically 20 to 30% too narrow, by our tests."], "caution": "Some of these results are doubtful; see the notes after them.", "structure": {"cell": {"a": 4.161, "b": 18.931, "c": 12.775}, "sites": [["Sr", "4a", 0, 0.1142, 0], ["Sr", "4a", 0, 0.1192, 0.3522], ["La", "4a", 0, 0.205, 0.6553], ["Ga", "4a", 0, 0.4447, 0.2569], ["Se", "4a", 0, 0.0381, 0.6506], ["Se", "4a", 0, 0.2962, 0.9948], ["Se", "4a", 0, 0.3224, 0.3229], ["Se", "4a", 0, 0.3576, 0.6741], ["Se", "4a", 0, 0.4963, 0.9186]], "relaxed_in": "r²SCAN+rVV10", "starting_structure": "a calculated one from the Alexandria database"}, "values": {"sites": {"Sr1": {"Vzz_1e21_V_per_m2": 2.11, "asymmetry": 0.32, "isotope": "87Sr", "quadrupole_coupling_size_MHz": 15.6, "highest_NQR_line_MHz": 2.57}, "Sr2": {"Vzz_1e21_V_per_m2": -3.87, "asymmetry": 0.8, "isotope": "87Sr", "quadrupole_coupling_size_MHz": 28.5, "highest_NQR_line_MHz": 4.5}, "La": {"Vzz_1e21_V_per_m2": 1.14, "asymmetry": 0.25, "isotope": "139La", "quadrupole_coupling_size_MHz": 5.68, "highest_NQR_line_MHz": 1.21}, "Ga": {"Vzz_1e21_V_per_m2": -4.54, "asymmetry": 0.26, "Vzz_axis": "towards a neighbouring Se", "isotope": "69Ga", "quadrupole_coupling_size_MHz": 18.8, "highest_NQR_line_MHz": 9.49}, "Se1": {"Vzz_1e21_V_per_m2": 24.5, "asymmetry": 0.88}, "Se2": {"Vzz_1e21_V_per_m2": 2.65, "asymmetry": 0.57}, "Se3": {"Vzz_1e21_V_per_m2": 18.9, "asymmetry": 0.08}, "Se4": {"Vzz_1e21_V_per_m2": -4.3, "asymmetry": 0.63}, "Se5": {"Vzz_1e21_V_per_m2": 24.4, "asymmetry": 0.02}}}, "ground_state": {"method": "r²SCAN+rVV10", "program": "dft", "energy_above_hull_meV_per_atom": 48, "magnetic_order": "none"}, "notes_on_the_results": {"notes": ["By Löwdin's projections, Ga's p orbital along the axis of Vzz holds 0.61 electrons, and the two across it 0.58 each on average. These counts move charge from anions to cations, so they compare only between sites with like neighbours, and to about 0.03 electron. In our tests an imbalance of under 0.2 electron followed the gradient poorly.", "Where the asymmetry is near 1, Vzz's sign and axis say little."]}, "run_times": {"this_property": ["r²SCAN+rVV10 single point with electric field gradients (18 atoms, 80 k-points): 17 s on 16 vCPUs (AMD EPYC).", "r²SCAN+rVV10 single point (18 atoms, 80 k-points): 31 s on 16 vCPUs (AMD EPYC).", "Together these used 13 vCPU-minutes."]}}